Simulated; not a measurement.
{"formula": "KTlIn2I8", "space_group": "I-4m2", "property": "electric field gradients and quadrupole couplings", "method": {"name": "r²SCAN+rVV10", "program": "dft", "known_error": "In our tests on 74 crystals, 83 quadrupole couplings of various elements lay typically 10% from the measured ones, and within 25% four times in five, though small ones can be far off."}, "notes": ["The gradients are for atoms at rest. Vzz is the tensor's principal value of largest size. A coupling is the size of eQVzz/h, for the isotope's tabulated quadrupole moment Q (Stone, IAEA, INDC(NDS)-0833, 2021). A site's number counts its element's sites in the structure's order.", "Spin–orbit coupling is left out, which can move the gradients at and beside Tl, In and I. In our tests it moved some heavy elements' by next to nothing, and Bi's in Bi₂Se₃ by over half.", "We haven't compared a gradient at Tl with measurement, so the known error doesn't cover it.", "The remaining notes are on the crystal's structure and ground state.", "Without spin–orbit coupling, the gap in r²SCAN+rVV10 of a halide of Tl or Pb is typically about 10% too narrow.", "With spin–orbit coupling a gap in r²SCAN+rVV10 is usually too narrow, so it needn't be nearer the real one than the gap without."], "structure": {"cell": {"a": 11.198, "c": 9.344}, "sites": [["K", "2a", 0, 0, 0], ["Tl", "2c", 0, 0.5, 0.25], ["In", "2b", 0, 0, 0.5], ["In", "2d", 0, 0.5, 0.75], ["I", "8i", 0.1919, 0, 0.6803], ["I", "8i", 0.3102, 0, 0.0674]], "relaxed_in": "r²SCAN+rVV10", "starting_structure": "a calculated one from the Alexandria database"}, "values": {"sites": {"K": {"Vzz_1e21_V_per_m2": -0.41, "asymmetry": 0.0, "isotope": "39K", "quadrupole_coupling_size_MHz": 0.591, "highest_NQR_line_MHz": 0.296}, "Tl": {"Vzz_1e21_V_per_m2": -2.42, "asymmetry": 0.0}, "In1": {"Vzz_1e21_V_per_m2": -2.0, "asymmetry": 0.0, "isotope": "115In", "quadrupole_coupling_size_MHz": 37.3, "highest_NQR_line_MHz": 6.22}, "In2": {"Vzz_1e21_V_per_m2": -2.36, "asymmetry": 0.0, "isotope": "115In", "quadrupole_coupling_size_MHz": 44.0, "highest_NQR_line_MHz": 7.34}, "I1": {"Vzz_1e21_V_per_m2": 57.1, "asymmetry": 0.17, "Vzz_axis": "towards a neighbouring In", "isotope": "127I", "quadrupole_coupling_size_MHz": 950, "highest_NQR_line_MHz": 283}, "I2": {"Vzz_1e21_V_per_m2": 54.4, "asymmetry": 0.22, "Vzz_axis": "towards a neighbouring In", "isotope": "127I", "quadrupole_coupling_size_MHz": 904, "highest_NQR_line_MHz": 269}}}, "ground_state": {"method": "r²SCAN+rVV10", "program": "dft", "energy_above_hull_meV_per_atom": 55, "magnetic_order": "none"}, "notes_on_the_results": {"notes": ["By Löwdin's projections, I1's p orbital along the axis of Vzz holds 1.48 electrons, and the two across it 1.91 each on average; I2's p orbital along the axis of Vzz holds 1.52 electrons, and the two across it 1.89 each on average. These counts move charge from anions to cations, so they compare only between sites with like neighbours, and to about 0.03 electron. In our tests such counts followed large changes of a gradient, but not always those of about 10%."]}, "run_times": {"this_property": ["r²SCAN+rVV10 single point with electric field gradients (12 atoms, 4×4×4 k-mesh): 46 s on 4 vCPUs (Intel Xeon).", "r²SCAN+rVV10 single point (12 atoms, 4×4×4 k-mesh): 67 s on 4 vCPUs (Intel Xeon).", "Together these used 7.5 vCPU-minutes."]}}